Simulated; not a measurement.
{"formula": "LiInSnO4", "space_group": "Imma", "property": "spin–orbit splittings at the band edges", "method": {"name": "r²SCAN with spin–orbit coupling", "program": "dft", "known_error": "In our tests on 11 semiconductors with no atom heavier than tellurium, r²SCAN's split-off energies were typically 5% under the measured ones (in Carrier and Wei, arXiv:cond-mat/0403409), while its gaps are usually too narrow, and its spin splittings have had only one test against measurement (Sakano et al., arXiv:1205.3005)."}, "notes": ["The bands, and so the gap, were made self-consistent with spin–orbit coupling, with no atom moved.", "The crystal has an inversion, which with time reversal keeps every level twofold, so no band's spins are split.", "Coordinates of k are in the reciprocal axes of the conventional cell.", "The remaining notes are on the crystal's structure and ground state.", "The gap in r²SCAN is typically 20 to 30% too narrow, by our tests."], "structure": {"cell": {"a": 6.255, "b": 6.363, "c": 8.957}, "sites": [["Li", "4e", 0, 0.25, 0.6116], ["In", "4a", 0, 0, 0], ["Sn", "4c", 0.25, 0.25, 0.25], ["O", "8h", 0, 0.0292, 0.2453], ["O", "8i", 0.2346, 0.25, 0.0195]], "relaxed_in": "r²SCAN", "starting_structure": "a calculated one from the Alexandria database"}, "values": {"r²SCAN_gap_without_the_coupling_eV": 2.89, "r²SCAN_gap_with_the_coupling_eV": 2.89, "valence_top_at": "zone-boundary point k = (0.5, 0, 0.5)", "conduction_bottom_at": "Γ", "valence_spin_splitting_meV": 0, "valence_spin_splitting_coefficient_α_eV_Å": 0, "conduction_spin_splitting_meV": 0, "conduction_spin_splitting_coefficient_α_eV_Å": 0}, "ground_state": {"method": "r²SCAN", "program": "dft", "energy_above_hull_meV_per_atom": 29, "magnetic_order": "none"}, "notes_on_the_results": {"notes": ["Without the coupling, neither edge is a threefold level that lies clear of the other bands, so no split-off energy is given."]}, "run_times": {"this_property": ["r²SCAN+SOC single point with band energies (14 atoms, 4×4×4 k-mesh, with a search for the band edges over many further k-points): 7 s on 16 vCPUs (Intel Xeon)."]}}